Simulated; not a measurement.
{"formula": "EuNi9Si2", "space_group": "I4_1/amd", "property": "Bader charges", "method": {"name": "r²SCAN, with Bader's analysis of the density", "program": "our DFT code", "known_error": "In our tests on over 100 crystals, our DFT code's and VASP's mean charges of an element differed by 0.01 e in the median, and by about 0.3 e at most, in perchlorates, where our DFT code's match a calculation with all the electrons."}, "notes": ["Sites are numbered by element in the order of the structure's list, and are given only where an element's atoms differ by 0.05 e or more.", "A Bader charge is not an oxidation state: in a salt it's usually smaller, and in an alloy it also counts how the atoms share the space.", "Our own script averages the atoms' charges, and gives any maximum of the density on a bond between two like atoms of a non-metal or metalloid to those atoms.", "Electrons between the atoms, as in an electride, count as an atom's unless the density has a maximum there.", "The remaining notes are on the crystal's structure and ground state.", "r²SCAN puts Eu's filled 4f levels too high, which narrows the gap of a compound of divalent Eu or closes it, and its volume can be 5% too small. It also binds trivalent Eu too weakly, by about 0.6 eV for each Eu atom beyond its usual error, in our test against measurement.", "r²SCAN can choose the wrong magnetic order in a metal."], "caution": "The crystal's structure or ground state is in some doubt; see the notes after the results.", "structure": {"origin_choice": 2, "cell": {"a": 9.721, "c": 6.156}, "sites": [["Eu", "4a", 0, 0.75, 0.125], ["Ni", "4b", 0, 0.25, 0.375], ["Ni", "32i", 0.1248, 0.0465, 0.1883], ["Si", "8d", 0, 0, 0.5]], "relaxed_in": "r²SCAN", "starting_structure": "a calculated one from the Materials Project"}, "values": {"mean_charges_e": {"Eu": 1.42, "Ni": -0.25, "Si": 0.44}, "charges_of_unlike_sites_e": {"Ni1": -0.1, "Ni2": -0.27}, "mean_basin_volumes_Å3": {"Eu": 16.6, "Ni": 11.9, "Si": 10.9}}, "ground_state": {"method": "r²SCAN", "program": "our DFT code", "energy_above_hull_meV_per_atom": 0, "magnetic_order": "ferromagnetic", "kind_of_order_is_decided_in_this_method": false}, "notes_on_the_results": {"notes": ["The remaining notes are on the crystal's structure and ground state.", "The magnetic order is undecided, since the lowest states are too close to rank with confidence."]}, "run_times": {"this_property": ["Our DFT code, r²SCAN single point with Bader charges (24 atoms, 320 k-points, spin-polarised): 94 s on 16 vCPUs (AMD EPYC)."]}}